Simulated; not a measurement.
{"formula": "AgTa4S8", "space_group": "P6_3/mmc", "property": "relaxed structure and formation energy", "method": {"name": "r²SCAN", "program": "dft", "known_error": "On compounds other than oxides and halides in our tests, it missed measured formation enthalpies by 0.06 eV per atom and volumes by 1.6% on average. Its competing phases and elements may have used any of our builds. Put on one zero, their energies agreed within 0.13 meV per atom in nine of ten, but about one magnetic run in fifty ended in another state."}, "notes": ["A learned potential took the relaxation's first steps, and DFT finished it. No distortion of lower symmetry was looked for, except any that an order of spins or orbitals brings, so the crystal may be unstable against one.", "The values with spin–orbit coupling rest on a further run, with no atom moved. All the others leave it out.", "The hull is built from a list of measured and predicted phases of these elements, in the same method. Most of those were relaxed by a learned potential and then loosely by DFT, which in a few left the potential's cell as it was.", "In our tests the cohesive energies of 22 transition metals missed by 0.4 eV per atom on average, and a compound carries its elements' errors in proportion.", "The states at the Fermi level are averaged over about 0.1 eV.", "A label such as Ta1 counts that element's sites, in the structure's order.", "The formation energy is relative to fcc Ag, bcc Ta and orthorhombic S₈."], "structure": {"cell": {"a": 6.705, "c": 13.33}, "sites": [["Ag", "2a", 0, 0, 0], ["Ta", "2b", 0, 0, 0.25], ["Ta", "6h", 0.4921, 0.9842, 0.25], ["S", "4f", "1/3", "2/3", 0.1287], ["S", "12k", 0.1701, 0.3402, 0.6359]], "relaxed_in": "r²SCAN", "before_relaxation": {"source": "a guess, made by putting other elements into another crystal's structure, and relaxing or resizing it with learned potentials", "space_group": "P6_3/mmc", "cell": {"a": 6.717, "c": 13.495}, "sites": [["Ag", "2a", 0, 0, 0], ["Ta", "2b", 0, 0, 0.25], ["Ta", "6h", 0.4954, 0.9908, 0.25], ["S", "4f", "1/3", "2/3", 0.1332], ["S", "12k", 0.1689, 0.3378, 0.6367]]}}, "values": {"formation_energy_eV_per_atom": -1.125, "energy_above_hull_meV_per_atom": 0, "cohesive_energy_eV_per_atom": 5.61, "band_gap_eV": 0.0, "states_at_fermi_level_per_eV_per_atom": 0.4, "unenhanced_sommerfeld_coefficient_mJ_per_K2_per_mol_of_atoms": 0.95, "density_g_per_cm3": 6.96, "volume_Å3_per_atom": 19.96, "magnetic_order": "none", "formation_energy_with_spin_orbit_eV_per_atom": -1.12, "band_gap_with_spin_orbit_eV": 0.0, "states_at_fermi_level_with_spin_orbit_per_eV_per_atom": 0.41, "dimensions_of_bonding": 3, "is_polar": false, "nearest_neighbours_Å": {"Ta–S": 2.45, "Ag–S": 2.68}, "neighbours": {"Ag": "6 S at 2.68 Å [AgS₆ octahedron, angles 79 to 101°]", "Ta1": "6 S at 2.49 Å, 2 Ag at 3.33 Å and 6 Ta at 3.35 Å [TaS₆ trigonal prism]", "Ta2": "6 S (2 at 2.45 and 4 at 2.48 Å) and 4 Ta (2 at 3.19 and 2 at 3.35 Å) [TaS₆ trigonal prism]", "S1": "3 Ta at 2.45 Å", "S2": "3 Ta (2 at 2.48 and 1 at 2.49 Å) and 1 Ag at 2.68 Å"}, "lowest_mixture_of_other_formulas": [{"formula": "AgTa3S6", "space_group": "P6_3/mcm", "share_of_atoms": 0.769, "formation_energy_eV_per_atom": -1.088, "structure_is_by_analogy": true}, {"formula": "TaS2", "space_group": "P6_3/mmc", "share_of_atoms": 0.231, "formation_energy_eV_per_atom": -1.2, "structure_is_from": "the Materials Project"}], "energy_above_that_mixture_meV_per_atom": -11}, "notes_on_the_results": {"notes": ["Through its 6 S, Ag shares faces with 2 Ta, and corners with 12 Ta. Through its 6 S, Ta1 shares faces with 2 Ag, and edges with 6 Ta. Through its 6 S, Ta2 shares edges with 6 Ta, and corners with 4 Ag.", "Another structure of this formula, one from the Materials Project in space group P-1, lies 4 meV per atom above the crystal, which counts as a tie, and has nearly the same volume.", "The relaxed crystal is itself among the listed phases, one built by analogy with a form of MnTa₄S₈.", "No lower state came from starting with parallel or opposed spins."]}, "run_times": {"relaxation_and_ground_state": ["The learned potential PET-MAD, first guess at the structure, which DFT may not use (26 atoms): 10 s on 4 vCPUs (Intel Xeon).", "r²SCAN single point, 4 runs (26 atoms): from 17 s (81 k-points, light settings) to 41 s (32 k-points, spin-polarised) on 4 vCPUs, summing to 98 s.", "r²SCAN single point, 8 runs: from 12 s (26 atoms, 81 k-points, spin-polarised, light settings) to 49 s (52 atoms, 54 k-points, spin-polarised, light settings) on 16 vCPUs (AMD EPYC), summing to 3.5 min.", "r²SCAN relaxation (26 atoms, 108 k-points, 6 steps): 18 s on 16 vCPUs (AMD EPYC).", "r²SCAN single point with band energies (26 atoms, 108 k-points, bands at 60 k-points): 19 s on 16 vCPUs (AMD EPYC).", "r²SCAN single point with density of states (26 atoms, 75 k-points, 600-point k-mesh for the density of states): 21 s on 16 vCPUs (AMD EPYC).", "r²SCAN+SOC single point with density of states (26 atoms, 75 k-points, 600-point k-mesh for the density of states): 60 s on 16 vCPUs (AMD EPYC).", "Together these used 94 vCPU-minutes."]}}